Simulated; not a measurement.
{"formula": "Ba3Mn2V4O14F2", "space_group": "C2/m", "property": "phonon spectrum", "method": {"name": "harmonic phonons by finite displacements in r²SCAN+U", "program": "The DFT code for the forces and phonopy 4.13 for the interpolation, with our own scripts for the force constants and sums", "known_error": "In our tests of r²SCAN on magnetic insulators, mostly with a U, the highest optical frequency at Γ, without any longitudinal shift, was typically 1% from the measured one and at worst 35% (17 crystals), and the entropy, which lacks the spins' part, up to 22% too low (4)."}, "notes": ["The force constants are from frozen waves at 8 distinct wavevectors, on a superlattice that is at least 11 Å across.", "Its magnetic state has less symmetry than its space group, as has any distortion that comes with it, which can split modes, and where it makes two kinds of one named point, the softer is listed.", "The LO–TO splitting is from Born charges and ε∞ found by perturbation theory with PBEsol+U, on the crystal as relaxed in PBEsol+U, with a U of 3.9 eV on Mn and 2.4 eV on V, so the longitudinal modes and the highest frequency are less sure than the rest.", "The optical frequencies at Γ are without the shift of the longitudinal modes.", "The sums over the modes are given whether or not the crystal survives to each temperature, and leave out anharmonicity, thermal expansion and the spins' part.", "An instability between the calculated wavevectors could be missed, as could a weak one to a uniform strain.", "The Debye temperature is that of a Debye spectrum with the same mean frequency, and can lie far from the usual one, which rests on the sound waves.", "The dispersion's lines are in the reciprocal axes of the conventional cell, and run from Γ up to the wave that doubles the primitive cell. A point with * is interpolated, which is least sure for the lowest branches, and can make a real mode imaginary. At ζ = 0 the longitudinal modes have their shift for that direction. The moments make some equivalent directions unlike. Each line is only one of those, and its indices don't say which.", "Wavevectors q are in the reciprocal axes of the conventional cell.", "The remaining notes are on the crystal's structure and ground state.", "In our tests on oxides of divalent Mn or Ni, the gap in r²SCAN with a U was mostly too narrow, by up to 1.8 eV.", "r²SCAN+U can choose the wrong magnetic order, or give one to a crystal that really has none."], "structure": {"cell": {"a": 14.394, "b": 5.51, "c": 9.628, "beta": 107.06}, "sites": [["Ba", "2a", 0, 0, 0], ["Ba", "4i", 0.3941, 0, 0.6359], ["Mn", "4i", 0.1003, 0, 0.6603], ["V", "4i", 0.2376, 0, 0.2795], ["V", "4i", 0.3699, 0, 0.0892], ["O", "4i", 0.1208, 0, 0.2778], ["O", "4i", 0.2457, 0, 0.0964], ["O", "4i", 0.3869, 0, 0.925], ["O", "8j", 0.0729, 0.256, 0.8151], ["O", "8j", 0.2074, 0.2516, 0.6293], ["F", "4h", 0, 0.231, 0.5]], "relaxed_in": "r²SCAN+U (U = 1.7 eV on Mn and 1 eV on V)", "starting_structure": "a calculated one from the Open Quantum Materials Database"}, "values": {"has_imaginary_modes": false, "highest_frequency_cm-1": 955, "optical_frequencies_at_gamma_cm-1": [53, 68, 76, 81, 87, 92, 96, 98, 110, 113, 116, 120, 128, 130, 130, 131, 138, 139, 144, 152, 159, 174, 191, 192, 193, 196, 203, 211, 218, 222, 230, 240, 241, 244, 245, 251, 252, 258, 272, 274, 316, 316, 352, 352, 358, 370, 373, 379, 381, 390, 393, 395, 396, 406, 413, 423, 636, 644, 691, 710, 796, 799, 821, 831, 866, 866, 876, 881, 893, 899, 915, 918], "highest_longitudinal_frequency_at_gamma_cm-1": 955, "frequencies_at_zone_boundary_cm-1": {"q = (0, 0, 1/2)": [36, 43, 48, 51, 58, 71, 78, 88, 90, 97, 102, 103, 105, 109, 117, 122, 131, 136, 137, 141, 150, 150, 152, 156, 176, 190, 192, 196, 205, 209, 210, 218, 229, 230, 234, 238, 246, 249, 253, 253, 255, 267, 278, 324, 332, 346, 352, 356, 373, 375, 388, 388, 390, 390, 392, 403, 411, 414, 422, 639, 645, 707, 711, 796, 799, 822, 830, 866, 867, 879, 881, 902, 903, 917, 954], "q = (1, 0, 1/2)": [41, 42, 63, 69, 71, 74, 77, 78, 90, 93, 107, 107, 110, 111, 112, 128, 130, 133, 134, 137, 144, 147, 156, 162, 169, 186, 190, 192, 201, 207, 209, 214, 218, 229, 233, 240, 242, 257, 259, 262, 271, 274, 282, 320, 324, 344, 350, 359, 366, 371, 375, 385, 386, 396, 396, 402, 405, 416, 429, 642, 642, 695, 749, 796, 799, 820, 831, 856, 867, 876, 883, 906, 909, 920, 946], "q = (1, 0, 0)": [43, 49, 55, 60, 73, 75, 75, 85, 88, 91, 92, 105, 113, 113, 116, 122, 129, 135, 136, 141, 147, 151, 154, 162, 179, 181, 190, 193, 206, 207, 207, 212, 213, 230, 238, 244, 244, 251, 257, 261, 263, 266, 283, 318, 329, 346, 350, 361, 372, 372, 377, 386, 390, 393, 393, 401, 405, 423, 428, 638, 641, 718, 719, 798, 798, 820, 832, 860, 868, 877, 877, 899, 915, 923, 942], "q = (1/2, 1/2, 1/2)": [48, 68, 71, 71, 76, 83, 86, 88, 94, 104, 104, 108, 114, 118, 124, 128, 135, 154, 155, 160, 174, 182, 182, 185, 189, 192, 206, 207, 210, 213, 214, 219, 227, 232, 232, 237, 238, 259, 261, 268, 271, 274, 276, 296, 328, 340, 342, 355, 356, 364, 370, 376, 379, 380, 394, 401, 408, 412, 418, 637, 640, 681, 688, 838, 839, 850, 852, 864, 867, 871, 890, 901, 910, 913, 917], "q = (1/2, 1/2, 0)": [49, 65, 67, 74, 78, 81, 87, 88, 97, 102, 104, 108, 111, 121, 127, 131, 133, 147, 154, 169, 174, 182, 184, 185, 186, 189, 205, 209, 212, 213, 217, 220, 224, 224, 231, 237, 245, 258, 259, 267, 272, 275, 276, 296, 328, 343, 343, 354, 356, 361, 369, 370, 379, 381, 393, 406, 411, 414, 417, 637, 640, 683, 684, 839, 840, 851, 852, 863, 864, 874, 888, 903, 907, 909, 922]}, "dispersion_cm-1": {"(ζ, 0, 0)": {"ζ = 0": [0, 0, 0, 53, 68, 77, 81, 87, 96, 98, 106, 110, 113, 116, 120, 128, 130, 130, 131, 138, 140, 144, 151, 174, 175, 191, 193, 196, 199, 203, 211, 218, 223, 239, 241, 241, 244, 245, 251, 252, 258, 272, 285, 316, 326, 352, 352, 358, 371, 373, 379, 381, 392, 395, 396, 397, 406, 419, 423, 637, 644, 710, 719, 796, 799, 821, 831, 866, 870, 876, 889, 893, 915, 915, 938], "ζ = 1/2*": [30, 32, 45, 51, 66, 75, 84, 86, 89, 96, 106, 110, 112, 112, 116, 123, 127, 131, 134, 138, 144, 149, 155, 168, 178, 183, 192, 195, 204, 207, 207, 214, 220, 233, 237, 244, 246, 251, 251, 253, 261, 268, 286, 316, 328, 349, 351, 360, 372, 373, 380, 382, 391, 393, 395, 398, 406, 422, 425, 637, 643, 712, 721, 797, 799, 820, 831, 864, 868, 876, 881, 898, 913, 921, 940], "ζ = 1": [43, 49, 55, 60, 73, 75, 75, 85, 88, 91, 92, 105, 113, 113, 116, 122, 129, 135, 136, 141, 147, 151, 154, 162, 179, 181, 190, 193, 206, 207, 207, 212, 213, 230, 238, 244, 244, 251, 257, 261, 263, 266, 283, 318, 329, 346, 350, 361, 372, 372, 377, 386, 390, 393, 393, 401, 405, 423, 428, 638, 641, 718, 719, 798, 798, 820, 832, 860, 868, 877, 877, 899, 915, 923, 942]}, "(0, ζ, 0)": {"ζ = 0": [0, 0, 0, 56, 68, 76, 81, 87, 92, 96, 107, 110, 113, 120, 124, 128, 130, 130, 131, 138, 139, 144, 151, 159, 175, 191, 192, 193, 197, 203, 211, 218, 222, 230, 240, 241, 245, 251, 252, 258, 272, 274, 300, 316, 319, 352, 352, 358, 370, 373, 380, 381, 389, 393, 395, 396, 406, 413, 423, 636, 644, 691, 710, 799, 801, 831, 866, 866, 876, 881, 893, 899, 907, 915, 918], "ζ = 1/2*": [46, 65, 70, 70, 81, 82, 86, 87, 98, 100, 105, 107, 113, 115, 130, 131, 135, 147, 160, 161, 175, 181, 183, 184, 190, 190, 207, 210, 210, 214, 216, 216, 228, 229, 230, 234, 242, 256, 263, 270, 272, 274, 275, 296, 328, 343, 344, 353, 355, 361, 369, 370, 379, 380, 396, 407, 407, 413, 420, 637, 641, 683, 684, 839, 840, 849, 853, 863, 864, 875, 888, 902, 905, 912, 921], "ζ = 1": [43, 49, 55, 60, 73, 75, 75, 85, 88, 91, 92, 105, 113, 113, 116, 122, 129, 135, 136, 141, 147, 151, 154, 162, 179, 181, 190, 193, 206, 207, 207, 212, 213, 230, 238, 244, 244, 251, 257, 261, 263, 266, 283, 318, 329, 346, 350, 361, 372, 372, 377, 386, 390, 393, 393, 401, 405, 423, 428, 638, 641, 718, 719, 798, 798, 820, 832, 860, 868, 877, 877, 899, 915, 923, 942]}, "(0, 0, ζ)": {"ζ = 0": [0, 0, 0, 53, 68, 76, 81, 87, 92, 96, 98, 110, 115, 116, 120, 128, 130, 130, 131, 138, 144, 148, 151, 174, 176, 191, 193, 195, 196, 203, 211, 218, 223, 237, 241, 244, 245, 248, 251, 252, 258, 272, 276, 316, 328, 352, 352, 358, 373, 376, 379, 381, 391, 395, 396, 406, 409, 414, 423, 639, 644, 707, 710, 796, 799, 821, 831, 866, 867, 876, 893, 897, 901, 915, 951], "ζ = 1/4*": [21, 27, 41, 50, 64, 73, 73, 89, 97, 98, 99, 108, 109, 115, 117, 125, 129, 133, 134, 141, 144, 150, 151, 167, 176, 190, 192, 196, 200, 206, 210, 218, 225, 234, 237, 241, 244, 251, 251, 253, 256, 269, 277, 319, 330, 350, 352, 357, 373, 375, 383, 384, 391, 394, 395, 404, 410, 414, 423, 639, 644, 707, 710, 796, 799, 821, 831, 866, 867, 877, 887, 901, 902, 916, 952], "ζ = 1/2": [36, 43, 48, 51, 58, 71, 78, 88, 90, 97, 102, 103, 105, 109, 117, 122, 131, 136, 137, 141, 150, 150, 152, 156, 176, 190, 192, 196, 205, 209, 210, 218, 229, 230, 234, 238, 246, 249, 253, 253, 255, 267, 278, 324, 332, 346, 352, 356, 373, 375, 388, 388, 390, 390, 392, 403, 411, 414, 422, 639, 645, 707, 711, 796, 799, 822, 830, 866, 867, 879, 881, 902, 903, 917, 954]}}, "density_of_states": {"bin_width_cm-1": 50, "percent_of_modes": [2, 11, 13, 10, 13, 8, 5, 11, 5, 0, 0, 0, 3, 2, 1, 0, 4, 7, 4, 0]}, "mean_frequency_cm-1": 349, "mean_frequency_by_element_cm-1": {"Ba": 96, "Mn": 184, "V": 414, "O": 422, "F": 250}, "debye_temperature_of_the_mean_frequency_K": 669, "widest_gap_cm-1": 207, "branch_groups": [{"branches": 59, "range_cm-1": [0, 429], "kinetic_energy_percent": {"O": 51, "Ba": 15, "V": 13, "F": 10, "Mn": 10}}, {"branches": 2, "range_cm-1": [636, 645], "kinetic_energy_percent": {"O": 68, "V": 32}}, {"branches": 2, "range_cm-1": [681, 749], "kinetic_energy_percent": {"O": 71, "V": 29}}, {"branches": 12, "range_cm-1": [796, 955], "kinetic_energy_percent": {"O": 75, "V": 25}}], "zero_point_energy_meV_per_atom": 64.9, "vibrational_free_energy_meV_per_atom": {"50 K": 65, "100 K": 62, "200 K": 50, "298 K": 30, "600 K": -67, "1000 K": -252}, "vibrational_entropy_J_per_K_mol_atoms": {"50 K": 2.1, "100 K": 6.9, "200 K": 16.0, "298 K": 23.1, "600 K": 38.0, "1000 K": 50.1}, "isochoric_heat_capacity_J_per_K_mol_atoms": {"50 K": 4.3, "100 K": 9.9, "200 K": 16.1, "298 K": 19.2, "600 K": 22.9, "1000 K": 24.2}, "isochoric_specific_heat_at_298_K_J_per_g_K": 0.487, "mean_on_site_force_constant_N_per_m": {"Ba": 93, "Mn": 127, "V": 799, "O": 238, "F": 77}, "rms_displacement_along_one_axis_at_298_K_Å": {"Ba": 0.099, "Mn": 0.091, "V": 0.085, "O": 0.112, "F": 0.107}, "rms_displacement_along_one_axis_at_0_K_Å": {"Ba": 0.039, "Mn": 0.045, "V": 0.041, "O": 0.064, "F": 0.064}, "rms_displacement_by_axis_at_298_K_Å": {"Ba": {"a": 0.109, "b": 0.1, "c": 0.086}, "Mn": {"a": 0.096, "b": 0.08, "c": 0.095}, "V": {"a": 0.086, "b": 0.083, "c": 0.084}, "O": {"a": 0.111, "b": 0.115, "c": 0.106}, "F": {"a": 0.113, "b": 0.101, "c": 0.111}}}, "ground_state": {"method": "r²SCAN+U", "program": "dft", "energy_above_hull_meV_per_atom": 0, "magnetic_order": "antiferromagnetic"}, "notes_on_the_results": {"notes": ["The zone's boundary is listed only where a wave doubles the cell. The softest mode there has 59% of its kinetic energy on Ba, 20% on O and 17% on V, and moves the atoms mostly along b. Ba moves furthest.", "The forces are those of its calculated antiferromagnetic order at 0 K."]}, "run_times": {"this_property": ["r²SCAN+U single point, 352 runs (spin-polarised): from 27 s (50 atoms, 24 k-points) to 6.0 min (100 atoms, 12 k-points) on 16 vCPUs, summing to 11 h.", "PBEsol+U single point, 2 runs (50 atoms, spin-polarised): 16 s (12 k-points) and 55 s (60 k-points) on 16 vCPUs.", "PBEsol+U relaxation (50 atoms, 12 k-points, spin-polarised, 6 steps): 36 s on 16 vCPUs (Intel Xeon).", "PBEsol+U single point with band energies, 3 runs (50 atoms, 60 k-points, spin-polarised): from 65 s (bands at 47 k-points) to 2.2 min (bands at 95 k-points) on 16 vCPUs, summing to 4.5 min.", "PBEsol+U DFPT permittivity and Born charges with their ground state (50 atoms, 24 k-points, further k-points of its own for the field's response, spin-polarised): 3.4 min on 16 vCPUs (AMD EPYC).", "phonopy, phonon spectrum and thermal properties from given force constants (25 atoms): 10 s on 4 vCPUs (AMD EPYC).", "phonopy, phonon density of states from given force constants (25 atoms): 4 s on 4 vCPUs (AMD EPYC).", "phonopy, phonon dispersion from given force constants (25 atoms): 2 s on 4 vCPUs (AMD EPYC).", "Together these used 181 vCPU-hours."]}}